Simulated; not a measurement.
{"formula": "Sc3FeB7", "space_group": "Cmcm", "property": "plasma frequency and Fermi velocity", "method": {"name": "r²SCAN", "program": "The DFT code and BoltzTraP2 26.3.1", "known_error": "In our tests on 28 metals, its plasma frequencies missed the measured ones by 13% in the median and were mostly too high, most of all in the magnets Fe and FeSn, at 1.7 and 2.6 times the measured."}, "notes": ["BoltzTraP2 interpolated the bands from 1194 irreducible k-points. The sums over the Fermi surface are at 300 K, without spin–orbit coupling. The plasma frequency is Drude's, unscreened. All electrons are taken to have one mean free path λ, which isn't calculated. Correlations that make electrons heavier are left out.", "These are the figures of the magnetic order that is given, and can change much with that order.", "The remaining notes are on the crystal's structure and ground state.", "r²SCAN puts the magnetic metals Cr, Fe and Co too low in energy beside many of their compounds, so one that has been made can seem unstable, most of all where that element is among its competing phases."], "caution": "The crystal's structure or ground state is in some doubt; see the notes after the results.", "values": {"plasma_frequency_eV": 2.12, "rms_fermi_velocity_1e5_m_per_s": 2.75, "resistivity_times_mean_free_path_1e-16_ohm_m2": 33.1, "lowest_plasma_frequency_eV": 1.85, "highest_plasma_frequency_eV": 2.48, "resistivity_times_mean_free_path_along_best_axis_1e-16_ohm_m2": 23.8, "resistivity_times_mean_free_path_along_worst_axis_1e-16_ohm_m2": 42.5, "spin_polarisation_of_current_percent": 15}, "structure": {"cell": {"a": 3.237, "b": 14.8, "c": 8.909}, "sites": [["Sc", "4c", 0, 0.2451, 0.25], ["Sc", "8f", 0, 0.1059, 0.5573], ["Fe", "4c", 0, 0.0513, 0.25], ["B", "4c", 0, 0.4488, 0.25], ["B", "8f", 0, 0.2721, 0.5331], ["B", "8f", 0, 0.3689, 0.652], ["B", "8f", 0, 0.4821, 0.5962]], "relaxed_in": "r²SCAN", "starting_structure": "a calculated one from the Alexandria database"}, "ground_state": {"method": "r²SCAN", "program": "dft", "energy_above_hull_meV_per_atom": 15, "magnetic_order": "ferromagnetic"}, "notes_on_the_results": {"notes": ["The plasma frequency is 2.48 eV along a, 1.98 along b and 1.85 along c, with a root mean square of 2.12.", "The resistivity times λ is 23.8 × 10⁻¹⁶ Ω m² along a, 39.8 along b and 42.5 along c, with a harmonic mean of 33.1.", "The mean plasma frequency is 1.60 eV for the majority spin and 1.39 eV for the minority spin, which add in squares. In these sums the two spins have 0.13 and 0.09 states per eV and atom, with root-mean-square velocities of 2.70 and 2.81 × 10⁵ m/s. With one relaxation time, the current's spin polarisation is 15%, in favour of the majority spin.", "The remaining notes are on the crystal's structure and ground state.", "DFT often gives a metal weak moments that the real one lacks, so this one's may not be real."]}, "run_times": {"this_property": ["r²SCAN single point with band energies, 8 runs (22 atoms, 450 k-points, spin-polarised): from 34 s (bands at 88 k-points) to 64 s (bands at 597 k-points) on 16 vCPUs (AMD EPYC), summing to 6.9 min.", "BoltzTraP2, band interpolation and Boltzmann transport, 4 runs (22 atoms): from 4 s (11 bands, 88 irreducible k-points) to 13 s (12 bands, 1,194 irreducible k-points) on 4 vCPUs (AMD EPYC), summing to 27 s.", "Together these used 1.9 vCPU-hours."]}}